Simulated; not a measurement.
{"material": "amorphous SiO₂/largely crystalline HfO₂ with an oxide layer of 50% Ta and 50% Y", "family": "dipole layers between amorphous silica and largely crystalline hafnia", "design": {"dopant": "Y", "codopant": "Ta", "share": 50}, "added_cations_1e14_per_cm2": {"Ta": 3.63, "Y": 3.63}, "method": "Learned potentials made this structure. NEP89 quenched the two films, and PET-MAD relaxed them, and then, with every mass set to 25 u, melted the middle of the stack at 5000 K, held it at 3200 K for 4.5 ps, cooled it to 1400 K in 9 ps and then to 100 K, and relaxed it. r²SCAN at 500 eV (PAW, Γ point, dipole correction) then relaxed it for up to 12 steps, towards 0.12 eV/Å. Atoms tagged 0 stayed where the potentials put them, and those tagged 2 moved as one body. The undoped stacks' and crystalline oxides' values were calculated beforehand in the DFT code, with the same PAW files. A threshold shift is the vacuum step of a blank, which is the same stack with a layer of HfO₂, less this stack's.", "check_against_measurements": "This method missed its check: for six elements, differences between mean shifts were 0.32 V off, where 0.25 was allowed and predicting no change gives 0.44. That supports a large change's direction, and not its size. The other quantities are unchecked. Measured with Y alone, in other stacks: −0.14 V for 0.1 nm of its oxide, and −0.22 V for 0.7 nm (Zheng et al., IEEE Transactions on Electron Devices, 2022).", "limits": "There is no silicon channel, gate metal or fixed charge, and the layer was put at the interface by hand. The potentials have no explicit long-range electrostatics. PET-MAD's energies favour large dipoles more than r²SCAN's do, so it probably exaggerates differences between layers. The slab's free faces can set its gap. The melt's height is fixed by an assumed volume for each oxide, which the added thickness mostly repeats.", "note": "This is one small glass. Its step scatters from glass to glass by 0.6 to 1.2 V, depending on the layer, so only the mean of many is a prediction. A state's shares are as the DFT code divides it among the atoms, and another division would give other shares.", "zero_of_the_shifts": "The blank only adds HfO₂ to HfO₂, which should shift nothing, yet its vacuum step lies 0.26 ± 0.05 V from that of the stack with no layer, for an unknown cause. So the zero of these shifts is unsure by about that much, and those from the blank were mostly more negative than the measured ones. This layer's mean shift is negative from the blank and positive from the stack with no layer, so the calculation doesn't show which way it moves a threshold.", "threshold_shift_of_all_cells_V": {"mean": -0.255, "standard_error": 0.076, "cells": 125, "mean_from_the_stack_with_no_layer": 0.014}, "r2SCAN": {"vacuum_step_hafnia_less_silica_eV": -1.003, "slab_gap_eV": 3.972, "highest_filled_state_shares": {"Si": 0.0, "O": 0.95, "Hf": 0.01, "Ta": 0.02, "Y": 0.01}, "lowest_empty_state_shares": {"Si": 0.01, "O": 0.41, "Hf": 0.06, "Ta": 0.44, "Y": 0.07}, "threshold_shift_V": -1.089, "largest_force_left_eV_per_angstrom": 0.089, "dopants": {"Ta": {"effective_coordination_number": 4.4, "oxygen_bond_angstrom": 1.909, "share_of_its_oxygens_on_Si": 0.17, "share_of_its_oxygens_on_Hf": 0.44}, "Y": {"effective_coordination_number": 4.99, "oxygen_bond_angstrom": 2.244, "share_of_its_oxygens_on_Si": 0.12, "share_of_its_oxygens_on_Hf": 0.47}}, "Si_O_Si_bridges": 46, "oxygens_on_one_Si": 4, "O_O_bonds": 0}, "structure_from_the_learned_potentials": {"cell_angstrom": [10.5, 10.5, 30.0], "elements": "Si O Si Si Si O O O O Si O O Si O O O O O Si O O Si O O Si Si O Si O Si O O O O Si O O Si O Si O O O Si Si O Si Si Si O Si O O O Si O O O O O O O O Si O O O O O Si O O O Hf Hf Hf Hf Hf Hf O Hf O Hf O O O O O Hf Hf O O O O Hf O O O Hf O O O O O Hf O O O O Hf Hf Hf Hf O O O O O O O O Hf O Hf O O O Hf O O O O Hf O O O O Hf O Hf O O Hf O O O O Ta O Y O O O O O O O O O Ta Y O O Ta Y O Ta Y", "tags": "111101100011101111100011001001100010010001111001001111000110010000110111121221211111212122211222211112121211212212112211112112211122112222221222111111111111111111111111", "positions_angstrom": [[9.372, 8.502, 12.085], [9.276, 10.109, 12.165], [6.504, 7.845, 12.196], [2.625, 7.836, 9.6], [8.864, 7.868, 6.63], [10.29, 1.991, 12.049], [2.11, 6.388, 13.555], [5.533, 2.681, 6.967], [7.373, 4.471, 6.327], [2.384, 2.802, 9.183], [2.034, 7.262, 10.989], [9.378, 4.039, 10.677], [5.284, 4.934, 12.039], [10.433, 10.126, 8.858], [4.68, 0.001, 11.167], [8.758, 1.191, 10.063], [9.308, 8.01, 10.527], [3.186, 1.599, 9.915], [8.004, 7.474, 9.707], [9.747, 3.645, 5.678], [7.304, 3.575, 8.772], [9.928, 2.061, 6.059], [5.86, 6.383, 12.52], [0.288, 8.083, 12.734], [4.35, 5.27, 9.087], [6.373, 3.944, 7.478], [3.2, 9.349, 9.552], [0.784, 9.171, 7.846], [3.167, 4.187, 8.968], [2.419, 4.782, 13.361], [1.114, 4.163, 12.527], [6.188, 0.344, 5.949], [8.029, 0.079, 7.794], [1.421, 7.861, 8.532], [0.227, 3.402, 11.373], [2.064, 2.247, 7.72], [4.922, 0.519, 8.301], [7.222, 2.735, 13.446], [10.311, 8.581, 6.709], [8.949, 4.845, 6.46], [3.718, 6.763, 9.167], [10.384, 8.274, 15.54], [8.031, 7.892, 12.817], [8.543, 4.511, 9.35], [4.047, 0.239, 9.69], [1.906, 10.106, 7.163], [2.13, 1.106, 6.586], [8.981, 1.096, 11.662], [5.07, 1.144, 6.801], [5.334, 5.141, 7.819], [4.227, 9.912, 12.646], [3.774, 0.547, 13.673], [6.744, 1.923, 14.766], [7.862, 5.881, 9.851], [7.746, 10.481, 6.188], [3.649, 1.097, 6.003], [9.071, 6.394, 5.955], [5.238, 4.922, 10.418], [6.169, 3.779, 12.77], [9.815, 1.931, 7.688], [0.899, 1.515, 5.588], [8.609, 3.507, 13.867], [9.45, 4.824, 8.017], [9.256, 0.728, 8.626], [8.181, 7.773, 8.115], [7.981, 8.925, 5.748], [3.737, 4.7, 12.438], [7.627, 1.664, 12.305], [8.751, 1.072, 5.471], [1.848, 7.662, 12.544], [6.712, 8.059, 10.559], [1.115, 3.132, 10.072], [5.218, 10.432, 16.338], [7.024, 9.208, 24.1], [5.242, 7.694, 19.159], [8.774, 6.624, 23.001], [5.272, 1.372, 22.998], [3.55, 5.042, 20.43], [5.272, 6.622, 23.002], [7.843, 4.466, 16.202], [7.0, 4.945, 20.424], [7.019, 3.515, 18.934], [8.76, 2.451, 19.065], [1.736, 9.108, 20.611], [1.771, 0.003, 24.469], [8.77, 6.367, 20.802], [0.027, 5.215, 22.522], [6.867, 6.243, 18.856], [0.024, 9.211, 24.101], [1.772, 6.622, 23.005], [0.02, 10.465, 22.516], [1.84, 7.352, 17.123], [8.634, 2.159, 17.001], [3.521, 10.46, 22.514], [0.023, 3.958, 24.102], [7.024, 2.485, 22.71], [1.771, 2.809, 24.526], [5.312, 6.366, 20.892], [8.737, 7.654, 19.216], [1.686, 1.139, 20.789], [8.814, 9.134, 20.685], [8.774, 8.06, 24.528], [3.762, 3.939, 18.543], [5.272, 0.001, 24.471], [7.011, 10.228, 20.365], [0.024, 7.741, 22.71], [5.218, 2.543, 16.947], [8.019, 10.149, 16.2], [8.771, 0.001, 24.475], [3.468, 10.314, 20.384], [8.774, 1.373, 23.0], [3.523, 9.208, 24.099], [0.023, 10.239, 20.35], [1.773, 8.062, 24.529], [5.359, 1.152, 20.83], [7.068, 8.772, 18.951], [7.025, 10.458, 22.515], [3.522, 7.734, 22.713], [5.199, 9.174, 20.592], [8.734, 1.142, 20.685], [5.22, 7.72, 17.156], [5.283, 2.408, 19.168], [0.022, 2.493, 22.708], [1.702, 2.355, 18.915], [3.419, 9.016, 18.726], [7.024, 7.735, 22.711], [8.77, 5.251, 24.472], [1.792, 7.622, 19.199], [8.809, 3.872, 20.62], [1.858, 3.831, 20.36], [5.273, 2.809, 24.525], [3.519, 5.208, 22.519], [0.051, 4.932, 20.346], [10.485, 5.055, 15.796], [7.02, 5.209, 22.517], [3.522, 2.486, 22.711], [5.271, 5.25, 24.475], [3.522, 3.957, 24.102], [8.774, 2.809, 24.528], [1.77, 1.374, 22.997], [5.208, 3.83, 20.648], [5.273, 8.06, 24.525], [7.023, 3.957, 24.1], [1.773, 5.252, 24.481], [10.478, 1.868, 15.255], [10.458, 3.558, 18.739], [4.79, 5.243, 16.088], [9.308, 3.496, 15.638], [0.094, 1.003, 18.681], [6.728, 6.242, 16.617], [5.554, 8.946, 12.926], [3.518, 1.284, 18.988], [10.432, 8.865, 18.684], [3.513, 6.498, 19.089], [1.851, 10.351, 16.079], [2.236, 2.625, 16.917], [0.106, 6.319, 18.818], [2.757, 3.882, 14.704], [1.715, 6.337, 20.876], [0.054, 6.832, 16.586], [2.109, 1.556, 14.85], [8.748, 7.096, 17.203], [2.939, 8.838, 12.768], [3.87, 3.771, 16.624], [3.538, 9.02, 16.515], [6.835, 0.982, 18.613], [6.742, 0.915, 16.442], [10.197, 10.429, 16.551]]}, "structure_after_r2SCAN": {"cell_angstrom": [10.5, 10.5, 30.0], "elements": "Si O Si Si Si O O O O Si O O Si O O O O O Si O O Si O O Si Si O Si O Si O O O O Si O O Si O Si O O O Si Si O Si Si Si O Si O O O Si O O O O O O O O Si O O O O O Si O O O Hf Hf Hf Hf Hf Hf O Hf O Hf O O O O O Hf Hf O O O O Hf O O O Hf O O O O O Hf O O O O Hf Hf Hf Hf O O O O O O O O Hf O Hf O O O Hf O O O O Hf O O O O Hf O Hf O O Hf O O O O Ta O Y O O O O O O O O O Ta Y O O Ta Y O Ta Y", "tags": "111101100011101111100011001001100010010001111001001111000110010000110111121221211111212122211222211112121211212212112211112112211122112222221222111111111111111111111111", "positions_angstrom": [[9.298, 8.636, 12.066], [9.128, 10.23, 12.191], [6.462, 7.959, 12.159], [2.639, 7.853, 9.575], [8.864, 7.868, 6.63], [10.262, 2.062, 12.042], [1.963, 6.544, 13.496], [5.533, 2.681, 6.967], [7.373, 4.471, 6.327], [2.384, 2.802, 9.183], [2.016, 7.327, 10.959], [9.337, 4.069, 10.637], [5.188, 5.106, 11.949], [10.433, 10.126, 8.858], [4.657, 0.078, 11.187], [8.761, 1.234, 10.041], [9.239, 8.132, 10.514], [3.173, 1.604, 9.921], [7.969, 7.524, 9.701], [9.747, 3.645, 5.678], [7.304, 3.575, 8.772], [9.928, 2.061, 6.059], [5.792, 6.515, 12.48], [0.258, 8.279, 12.624], [4.35, 5.27, 9.087], [6.373, 3.944, 7.478], [3.227, 9.359, 9.546], [0.784, 9.171, 7.846], [3.167, 4.187, 8.968], [2.322, 4.999, 13.152], [1.038, 4.302, 12.389], [6.188, 0.344, 5.949], [8.029, 0.079, 7.794], [1.421, 7.861, 8.532], [0.18, 3.449, 11.301], [2.064, 2.247, 7.72], [4.922, 0.519, 8.301], [7.108, 2.96, 13.277], [10.311, 8.581, 6.709], [8.949, 4.845, 6.46], [3.718, 6.763, 9.167], [10.112, 8.781, 15.199], [7.981, 7.973, 12.792], [8.51, 4.553, 9.33], [4.05, 0.258, 9.691], [1.906, 10.106, 7.163], [2.13, 1.106, 6.586], [8.919, 1.213, 11.642], [5.07, 1.144, 6.801], [5.334, 5.141, 7.819], [4.193, 10.0, 12.66], [3.677, 0.552, 13.749], [6.559, 2.201, 14.567], [7.859, 5.93, 9.857], [7.746, 10.481, 6.188], [3.649, 1.097, 6.003], [9.071, 6.394, 5.955], [5.302, 4.989, 10.354], [5.956, 3.899, 12.66], [9.815, 1.931, 7.688], [0.899, 1.515, 5.588], [8.447, 3.827, 13.628], [9.45, 4.824, 8.017], [9.256, 0.728, 8.626], [8.181, 7.773, 8.115], [7.981, 8.925, 5.748], [3.595, 5.003, 12.178], [7.562, 1.86, 12.184], [8.751, 1.072, 5.471], [1.788, 7.803, 12.474], [6.661, 8.132, 10.521], [1.079, 3.108, 10.029], [4.986, 10.906, 16.288], [6.732, 9.834, 23.727], [4.947, 8.28, 18.776], [8.482, 7.25, 22.628], [4.98, 1.998, 22.626], [3.268, 5.639, 20.066], [4.98, 7.248, 22.63], [7.638, 4.986, 15.861], [6.72, 5.555, 20.065], [6.743, 4.108, 18.617], [8.48, 3.04, 18.775], [1.455, 9.711, 20.226], [1.479, 0.629, 24.097], [8.483, 6.976, 20.414], [-0.265, 5.841, 22.149], [6.587, 6.826, 18.481], [-0.269, 9.837, 23.728], [1.48, 7.248, 22.633], [-0.273, 11.091, 22.144], [1.574, 7.905, 16.747], [8.358, 2.674, 16.725], [3.229, 11.086, 22.142], [-0.269, 4.584, 23.73], [6.732, 3.111, 22.338], [1.478, 3.435, 24.154], [5.03, 6.979, 20.508], [8.429, 8.245, 18.819], [1.389, 1.745, 20.438], [8.529, 9.718, 20.31], [8.482, 8.686, 24.155], [3.542, 4.522, 18.21], [4.98, 0.627, 24.099], [6.724, 10.789, 20.043], [-0.268, 8.367, 22.338], [5.027, 3.034, 16.668], [7.788, 10.557, 16.05], [8.479, 0.627, 24.103], [3.189, 10.889, 20.013], [8.482, 1.999, 22.628], [3.231, 9.834, 23.726], [-0.264, 10.823, 20.012], [1.48, 8.688, 24.156], [5.085, 1.738, 20.491], [6.763, 9.359, 18.595], [6.733, 11.084, 22.142], [3.23, 8.36, 22.341], [4.906, 9.761, 20.232], [8.462, 1.739, 20.379], [4.932, 8.191, 16.768], [5.015, 3.003, 18.879], [-0.27, 3.119, 22.335], [1.407, 2.93, 18.598], [3.161, 9.582, 18.345], [6.732, 8.361, 22.339], [8.478, 5.877, 24.1], [1.529, 8.22, 18.81], [8.543, 4.484, 20.281], [1.572, 4.447, 19.989], [4.981, 3.435, 24.152], [3.227, 5.834, 22.146], [-0.228, 5.548, 19.972], [10.286, 5.549, 15.473], [6.728, 5.835, 22.144], [3.23, 3.112, 22.339], [4.979, 5.876, 24.102], [3.229, 4.583, 23.73], [8.482, 3.435, 24.156], [1.478, 2.0, 22.624], [4.926, 4.436, 20.333], [4.981, 8.686, 24.153], [6.731, 4.583, 23.728], [1.48, 5.878, 24.109], [10.273, 2.34, 15.056], [10.164, 4.153, 18.365], [4.554, 5.693, 15.686], [9.108, 3.98, 15.41], [-0.193, 1.59, 18.37], [6.454, 6.749, 16.242], [5.533, 9.049, 12.933], [3.245, 1.895, 18.688], [10.139, 9.451, 18.309], [3.224, 7.072, 18.713], [1.584, 10.818, 15.882], [1.998, 3.131, 16.631], [-0.16, 6.906, 18.419], [2.715, 4.09, 14.431], [1.417, 6.956, 20.498], [-0.208, 7.336, 16.249], [1.853, 1.939, 14.628], [8.471, 7.614, 16.836], [2.926, 8.909, 12.738], [3.675, 4.232, 16.314], [3.323, 9.518, 16.061], [6.623, 1.576, 18.368], [6.532, 1.34, 16.293], [9.945, 10.893, 16.338]]}, "run_times": ["melt and quench of 2 cells with the learned potential PET-MAD, 64 runs (168 atoms): 2,266 to 6,217 s each on 4 vCPUs (AMD EPYC, Intel Xeon).", "r²SCAN relaxation, 128 runs (168 atoms): 132 to 744 s each on 16 vCPUs (AMD EPYC, Intel Xeon).", "HSE06 single point, 4 runs (168 atoms): 416 to 631 s each on 16 vCPUs (AMD EPYC)."]}